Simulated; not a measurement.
{"fragment": "N", "formula": "N", "face": "Rh(111)", "about": "Part of a network of reactions for the thermal atomic layer deposition of Rh on itself. The slab was cut from the crystal at rev-vdW-DF2's lattice (a = 3.811 Å), and is 6.6 Å thick, with its lowest 50% of atoms held. In rev-vdW-DF2's tests of this slab with Cl, CO and an adatom, a finer k-mesh than the energies' moved an energy of adsorption by up to 0.01 eV (0.6%), a wider cell (where the site was the same) by 0.04 eV (2.1%), and more held layers by 0.06 eV (3.0%), where the percentages are of those energies' mean size. The clean slab has no moment in rev-vdW-DF2, but r²SCAN+rVV10 has a magnetic state that is 3 meV an atom lower, which isn't used.", "method": "Plane-wave PAW DFT. rev-vdW-DF2 made the structures and vibrations, from starts that learned potentials proposed, and r²SCAN+rVV10, optB88-vdW and RPBE are single points on those structures. optB88-vdW is close kin to rev-vdW-DF2, so their agreement shows little, and RPBE has no dispersion, so it binds large fragments too weakly. A star marks what is adsorbed. Each fragment is alone in its cell on a clean face, where a film that grows is crowded and rough. Energies are electronic, with no zero-point energy unless they say so. The slab is Rh64, with its lowest 32 atoms held, in a cell of 1.01 nm² by 20 Å, with a dipole correction. Its k-mesh is 2×2 shifted for structures and 3×3 shifted for energies, which are extrapolated from a Gaussian smearing of 0.2 eV. Each energy had a search for lower electronic states. rev-vdW-DF2's also tested for a magnet, and the other methods have spin only where it found one. Free molecules and solids were relaxed in rev-vdW-DF2 too, in cells and meshes of their own, and each method has one cutoff for them and the slab. Atoms count as bonded within 1.22 times the sum of their covalent radii plus 0.1 Å, and hollows of different stacking aren't told apart. Wavenumbers are with the slab held still, so by the reduced mass the stretch of a bond to one of its atoms is too low, by up to about half where that atom is much the lighter.", "search": "The learned potential PET-MAD relaxed 32 starts, which were made by docking it at random sites. Another learned potential relaxed 48 more starts. DFT relaxed 2 of the proposed structures.", "known_errors": ["Against 9 binding energies of H, O and small molecules on Ru, Rh and Ir, derived from measurements, the mean absolute error was 0.33 eV (29% of the mean size) in rev-vdW-DF2, 0.49 (43%) in r²SCAN+rVV10, 0.33 (29%) in optB88-vdW and 0.29 (25%) in RPBE. In rev-vdW-DF2, all of them were too strong. RPBE's error is mostly that of NH₃ and two alkanes, which it binds too weakly or not at all. In rev-vdW-DF2, 7 differences between them of over 0.2 eV (0.61 on average) were 25% off, and 100% had the right sign. So rev-vdW-DF2 missed our pass mark (0.2 eV and 25%, with differences under 50% off and 85% right in sign). Trends between faces are barely tested. No measured case had a halogen, a precursor or a large ligand, or was on Mo or a compound.", "A random 75 early fragments were searched again, about three times as hard and from another seed. In rev-vdW-DF2 that found a state over 0.1 eV lower (3% of a mean formation energy) in 6 of them, by at most 0.8 eV. The larger ones among them had had about 50 to 65 starts on PET-MAD, where later ones have 112."], "formation_energy_eV": {"reaction": "NH3(g) → N* + 1.5 H2(g)", "rev-vdW-DF2": 0.35, "r²SCAN+rVV10": 0.34, "optB88-vdW": 0.36, "RPBE": 0.77, "range": "0.43 eV, 95% of their mean size (0.02 eV without RPBE)", "signs": "agree"}, "in_rev-vdW-DF2": {"bonded": "N to 3 Rh", "bonds_to_the_slab_Å": {"N1–Rh(s)": [1.89, 1.89, 1.9]}, "bader_charge_e": -0.68, "work_function_eV": {"clean": 5.43, "with_it": 5.5}, "d_band_centre_of_the_bonded_atoms_when_clean_eV": -1.77, "largest_move_of_a_slab_atom_Å": 0.11, "wavenumbers_cm-1": "470 473 517", "poses_and_their_eV_above_it_on_the_structures_mesh": [["N to 3 Rh", 0.0], ["N to 3 Rh", 0.15]], "structure_Å": "N1 0.00 0.00 1.05; Rh(s) -1.41 -0.81 0.08; Rh(s) 0.00 1.62 0.08; Rh(s) 1.41 -0.81 0.08"}, "run_times": ["a search for a fragment's poses with the learned potential PET-MAD (65 atoms): 45 s on 16 vCPUs (AMD EPYC).", "relaxations with a learned potential, and not DFT (65 atoms): 3 s on one shared H100.", "rev-vdW-DF2 relaxation of a slab, 3 runs (64 to 65 atoms): 27 to 54 s each on 16 vCPUs (AMD EPYC).", "rev-vdW-DF2 single point on a slab, with a search for lower electronic states, 3 runs (64 to 65 atoms): 15 to 267 s each on 16 vCPUs (AMD EPYC).", "r²SCAN+rVV10 single point on a slab, with a search for lower electronic states, 2 runs (64 to 65 atoms): 89 to 103 s each on 16 vCPUs (AMD EPYC).", "optB88-vdW single point on a slab, with a search for lower electronic states, 2 runs (64 to 65 atoms): 34 to 38 s each on 16 vCPUs (AMD EPYC).", "RPBE single point on a slab, with a search for lower electronic states, 2 runs (64 to 65 atoms): 23 to 28 s each on 16 vCPUs (AMD EPYC).", "rev-vdW-DF2 force constants of an adsorbate by finite differences in the DFT code (65 atoms): 51 s on 16 vCPUs (AMD EPYC)."]}